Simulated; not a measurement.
{"material": "P6/mmm LaCu₂(10-11) on I4/mcm Fe₂B(101)", "family": "joints between two conductors", "design": {"substrate": "Fe2B", "film": "LaCu2", "fit": 1}, "method": "One abrupt interface between two stoichiometric slabs in vacuum, at 0 K, with the film strained to the substrate. Indices are on the axes of each space group's standard setting. Each crystal was relaxed beforehand in r²SCAN+rVV10 in VASP. The learned potential PET-MAD ranked its faces and endings, and with D3 chose the arrangement, and but for magnetic metals and some other magnets set the film's thinning and inner displacements and each slab's far face, which DFT holds as they are. r²SCAN+rVV10 in our DFT code (PAW, 480 eV, dipole correction) relaxed up to 6 Å on each side of the interface, and the same atoms of each slab alone, for up to three pairs of endings. The values are those of the pair with the highest work of separation less the cost of its two cuts, which is the potential's less what the bare slabs gain in DFT.", "check_against_measurements": {"summary": "The works were compared with published values for 30 pairs. The 6 pairs of solid elements, whose values rest on estimated surface energies, were 0.27 J/m² off (root mean square), but the 24 of a metal on a carbide, nitride or boride, mostly measured as liquid drops and then raised by 28% (the median by which the solid metals' calculated surface energies exceed their liquids' measured surface tensions), were 1.3 J/m² too high on average, and their differences hardly beat predicting none (1.15 against 1.26 J/m²). The work functions of 41 faces, nearly all of elements, were 0.31 eV off, and 0.11 eV too low on average. Works between other compounds, and the distance, are unchecked. About a fifth of the library was added after this comparison: most of its magnets, ordered alloys and semimetals, every crystal of over 24 atoms, and those with Pr, Nd or a noble gas.", "properties": {"work of separation": {"bar": "missed, with an error in a change of 1.18 J/m², against a bar of 0.45 and 1.44 for predicting no change", "least_change_taken_as_resolved": "1.45 J/m²"}, "contact potential": {"bar": "missed, with an error in a change of 0.41 eV, against a bar of 0.30 and 0.82 for predicting no change", "least_change_taken_as_resolved": "0.45 eV"}}}, "warnings": ["Nothing tests how far the two crystals would react in time, or whether this interface could be grown. Other faces, endings or oxygen contents can give very different values."], "substrate": {"formula": "Fe2B", "space_group": "I4/mcm", "lattice_lengths_A": [5.081, 5.081, 4.226], "face": "(101)", "cells_in_the_ending": 1, "outer_planes_before_relaxing": "FeB, Fe at 0.5 Å, FeB at 1.8 Å, Fe at 2.2 Å", "on_the_relaxed_bare_face": "each element's outermost atom lies at a depth of 0.0 Å for Fe and 0.4 Å for B", "bare_work_function_eV": 4.23}, "film": {"formula": "LaCu2", "space_group": "P6/mmm", "lattice_lengths_A": [4.283, 4.283, 3.848], "face": "(10-11)", "cells_in_the_ending": 1, "outer_planes_before_relaxing": "Cu, La at 0.4 Å, Cu at 0.9 Å, Cu at 2.7 Å", "on_the_relaxed_bare_face": "each element's outermost atom lies at a depth of 0.0 Å for La and 0.2 Å for Cu", "note": "The lattice lengths are the unstrained crystal's, and the bare levels the strained film's.", "bare_work_function_eV": 2.83}, "fit": "3 cells of LaCu₂(10-11) on 4 of Fe₂B(101), with [01-1-1] along [13-1], in 67.2 Å² and 129 atoms; the film is strained by +2.1% and −4.3% in the plane and +1.5% along its normal", "values": {"work_of_separation_J_per_m2": 2.9, "shortest_distance_across_A": 2.07, "contact_potential_eV": -1.39}, "standard_errors": {}, "definitions": {"work_of_separation_J_per_m2": "The energy to part the interface into two relaxed slabs, with the film still strained.", "shortest_distance_across_A": "The shortest distance between an atom of the substrate and one of the film.", "contact_potential_eV": "The film's work function less the substrate's, on the bare faces that join."}, "search": ["the learned potential PET-MAD, with D3's dispersion, relaxed 32 placings, and has a work of separation of 3.31 J/m² for this one", "Fe₂B ends, before relaxing and in one cell of its face, in FeB, Fe at 0.5 Å, FeB at 1.8 Å, Fe at 2.2 Å", "LaCu₂ ends, before relaxing and in one cell of its face, in Cu, La at 0.4 Å, Cu at 0.9 Å, Cu at 2.7 Å", "the potential has no spin, and was given Cr in place of Fe", "in the search, ferromagnetic Fe₂B kept its bulk's structure throughout"], "other_endings": [], "bonding": "shortest distance across 2.07 Å (Cu–B, the film's atom first); contacts within 1.17 times their covalent radii and 0.7 Å of both atoms' shortest: Cu–B 4.5 per nm² at 2.07–2.24 Å, Cu–Fe 23.8 per nm² at 2.31–3.02 Å, La–B 3.0 per nm² at 2.74–2.87 Å, La–Fe 7.4 per nm² at 2.84–3.14 Å", "structure": {"cell_A": [[-2.026, 8.056, 0.0], [-8.336, 0.0, 0.0], [0.0, 0.0, 38.4]], "symbols": "Fe B Fe Fe B Fe Fe B Fe Fe B Fe Fe B Fe Fe B Fe Fe B Fe Fe B Fe Fe B Fe Fe B Fe Fe B Fe Fe B Fe Fe B Fe Fe B Fe Fe B Fe Fe B Fe Fe B Fe Fe B Fe Fe B Fe Fe B Fe Fe B Fe Fe B Fe Fe B Fe Fe B Fe Fe B Fe Fe B Fe Fe B Fe Fe B Fe Cu La Cu Cu La Cu Cu La Cu Cu La Cu Cu La Cu Cu La Cu Cu La Cu Cu La Cu Cu La Cu Cu La Cu Cu La Cu Cu La Cu Cu La Cu Cu La Cu Cu La Cu", "substrate_atoms": 84, "positions_from_the_learned_potential_A": [[-5.52, 7.5, 7.66], [-5.54, 5.35, 7.93], [-3.46, 5.88, 8.2], [-3.46, 8.03, 9.28], [-6.61, 4.53, 9.55], [-5.56, 6.41, 9.82], [-3.49, 5.86, 10.91], [-2.44, 7.73, 11.18], [-5.6, 4.24, 11.45], [-5.6, 6.38, 12.53], [-3.52, 6.91, 12.8], [-3.54, 4.76, 13.07], [-5.64, 4.21, 14.16], [-4.59, 6.09, 14.43], [-2.5, 6.62, 14.7], [-3.57, 4.73, 15.78], [-5.66, 5.26, 16.05], [-4.61, 7.14, 16.32], [-2.54, 6.59, 17.41], [-6.73, 4.44, 17.68], [-4.65, 4.97, 17.95], [-2.42, 3.48, 7.66], [-2.44, 1.32, 7.93], [-8.7, 1.86, 8.2], [-8.7, 4.0, 9.28], [-3.52, 0.5, 9.55], [-2.47, 2.38, 9.82], [-8.73, 1.83, 10.91], [-7.68, 3.71, 11.18], [-2.5, 0.21, 11.45], [-2.5, 2.35, 12.53], [-8.76, 2.88, 12.8], [-0.44, 0.73, 13.07], [-2.54, 0.18, 14.16], [-1.49, 2.06, 14.43], [-7.74, 2.59, 14.7], [-0.48, 0.7, 15.78], [-2.56, 1.24, 16.05], [-1.51, 3.11, 16.32], [-7.78, 2.56, 17.41], [-3.63, 0.41, 17.68], [-1.55, 0.94, 17.95], [-9.69, 7.5, 7.66], [-1.37, 5.35, 7.93], [-7.63, 5.88, 8.2], [-7.63, 8.03, 9.28], [-2.44, 4.53, 9.55], [-9.73, 6.41, 9.82], [-7.66, 5.86, 10.91], [-6.61, 7.73, 11.18], [-1.43, 4.24, 11.45], [-9.77, 6.38, 12.53], [-7.68, 6.91, 12.8], [-7.71, 4.76, 13.07], [-1.47, 4.21, 14.16], [-8.76, 6.09, 14.43], [-6.67, 6.62, 14.7], [-7.74, 4.73, 15.78], [-1.49, 5.26, 16.05], [-8.78, 7.14, 16.32], [-6.71, 6.59, 17.41], [-2.56, 4.44, 17.68], [-8.81, 4.97, 17.95], [-6.59, 3.48, 7.66], [-6.61, 1.32, 7.93], [-4.53, 1.86, 8.2], [-4.53, 4.0, 9.28], [-7.68, 0.5, 9.55], [-6.63, 2.38, 9.82], [-4.57, 1.83, 10.91], [-3.52, 3.71, 11.18], [-6.67, 0.21, 11.45], [-6.67, 2.35, 12.53], [-4.59, 2.88, 12.8], [-4.61, 0.73, 13.07], [-6.71, 0.18, 14.16], [-5.66, 2.06, 14.43], [-3.57, 2.59, 14.7], [-4.65, 0.7, 15.78], [-6.73, 1.24, 16.05], [-5.68, 3.11, 16.32], [-3.61, 2.56, 17.41], [-7.8, 0.41, 17.68], [-5.72, 0.94, 17.95], [-8.65, 2.7, 30.57], [-10.2, 7.82, 30.74], [-6.32, 2.14, 30.05], [-5.0, 3.81, 28.68], [-8.07, 3.43, 27.84], [-7.65, 0.42, 27.71], [-6.69, 1.65, 25.74], [-1.41, 1.3, 25.3], [-7.92, 3.64, 24.86], [-6.75, 5.17, 23.29], [-6.32, 2.12, 22.46], [-0.95, 1.91, 22.24], [-8.63, 2.95, 19.84], [-3.11, 2.43, 20.12], [-5.87, 3.03, 19.11], [-5.2, 0.01, 30.57], [-6.75, 5.14, 30.74], [-4.89, 7.51, 30.05], [-1.54, 1.13, 28.68], [-4.62, 0.75, 27.84], [-6.23, 5.79, 27.71], [-5.26, 7.02, 25.74], [-8.32, 6.67, 25.3], [-4.46, 0.95, 24.86], [-3.27, 2.38, 23.17], [-4.86, 7.43, 22.58], [-7.87, 7.3, 22.42], [-4.96, 0.15, 20.15], [-7.99, 0.03, 20.23], [-4.79, 7.25, 19.09], [-3.77, 5.38, 30.57], [-3.29, 2.45, 30.74], [-1.44, 4.82, 30.05], [-8.45, 6.5, 28.68], [-3.19, 6.12, 27.84], [-2.77, 3.11, 27.71], [-1.81, 4.33, 25.74], [-4.86, 3.99, 25.3], [-3.03, 6.32, 24.86], [-10.18, 7.9, 23.26], [-1.53, 4.78, 22.71], [-4.54, 4.38, 22.44], [-4.13, 5.39, 20.39], [-7.1, 5.35, 20.36], [-1.96, 5.14, 19.67]], "relaxed_positions_A": [[-5.52, 7.5, 7.66], [-5.54, 5.35, 7.93], [-3.46, 5.88, 8.2], [-3.46, 8.03, 9.28], [-6.61, 4.53, 9.55], [-5.56, 6.41, 9.82], [-3.49, 5.86, 10.91], [-2.44, 7.73, 11.18], [-5.6, 4.24, 11.45], [-5.6, 6.38, 12.53], [-3.52, 6.91, 12.8], [-3.54, 4.75, 13.06], [-5.63, 4.23, 14.17], [-4.55, 6.12, 14.38], [-2.48, 6.6, 14.71], [-3.63, 4.75, 15.76], [-5.71, 5.23, 16.13], [-4.61, 7.12, 16.34], [-2.55, 6.57, 17.5], [-6.65, 4.47, 17.58], [-4.56, 4.96, 17.98], [-2.42, 3.48, 7.66], [-2.44, 1.32, 7.93], [-8.7, 1.86, 8.2], [-8.7, 4.0, 9.28], [-3.52, 0.5, 9.55], [-2.47, 2.38, 9.82], [-8.73, 1.83, 10.91], [-7.68, 3.71, 11.18], [-2.5, 0.21, 11.45], [-2.5, 2.35, 12.53], [-8.76, 2.88, 12.8], [-0.43, 0.72, 13.06], [-2.54, 0.2, 14.16], [-1.46, 2.09, 14.37], [-7.73, 2.57, 14.71], [-0.53, 0.69, 15.72], [-2.63, 1.22, 16.07], [-1.51, 3.07, 16.31], [-7.79, 2.54, 17.51], [-3.57, 0.52, 17.59], [-1.46, 1.08, 17.87], [-9.69, 7.5, 7.66], [-1.37, 5.35, 7.93], [-7.63, 5.88, 8.2], [-7.63, 8.03, 9.28], [-2.44, 4.53, 9.55], [-9.73, 6.41, 9.82], [-7.66, 5.86, 10.91], [-6.61, 7.73, 11.18], [-1.43, 4.24, 11.45], [-9.77, 6.38, 12.53], [-7.68, 6.91, 12.8], [-7.7, 4.75, 13.06], [-1.47, 4.23, 14.16], [-8.72, 6.11, 14.39], [-6.65, 6.61, 14.72], [-7.76, 4.72, 15.74], [-1.55, 5.23, 16.1], [-8.79, 7.08, 16.35], [-6.69, 6.6, 17.47], [-2.52, 4.45, 17.56], [-8.73, 4.86, 17.83], [-6.59, 3.48, 7.66], [-6.61, 1.32, 7.93], [-4.53, 1.86, 8.2], [-4.53, 4.0, 9.28], [-7.68, 0.5, 9.55], [-6.63, 2.38, 9.82], [-4.57, 1.83, 10.91], [-3.52, 3.71, 11.18], [-6.67, 0.21, 11.45], [-6.67, 2.35, 12.53], [-4.59, 2.88, 12.8], [-4.61, 0.72, 13.06], [-6.7, 0.19, 14.17], [-5.63, 2.08, 14.39], [-3.56, 2.59, 14.69], [-4.69, 0.7, 15.77], [-6.79, 1.2, 16.09], [-5.7, 3.06, 16.32], [-3.65, 2.6, 17.35], [-7.79, 0.45, 17.46], [-5.7, 0.77, 17.92], [-8.56, 2.82, 30.65], [-10.11, 7.94, 30.83], [-6.23, 2.26, 30.13], [-4.91, 3.94, 28.77], [-7.98, 3.55, 27.93], [-7.56, 0.55, 27.8], [-6.6, 1.77, 25.83], [-1.32, 1.42, 25.39], [-7.82, 3.76, 24.95], [-6.74, 5.19, 23.3], [-6.33, 2.14, 22.51], [-0.97, 1.85, 22.22], [-8.56, 2.94, 19.91], [-3.11, 2.5, 20.13], [-5.85, 2.95, 19.01], [-5.11, 0.13, 30.65], [-6.65, 5.26, 30.83], [-4.8, 7.63, 30.13], [-1.45, 1.25, 28.77], [-4.53, 0.87, 27.93], [-6.13, 5.92, 27.8], [-5.17, 7.14, 25.83], [-8.23, 6.79, 25.39], [-4.37, 1.07, 24.95], [-3.26, 2.44, 23.22], [-4.87, 7.48, 22.65], [-7.91, 7.27, 22.37], [-4.94, 0.22, 20.2], [-8.0, -0.04, 20.15], [-4.79, 7.35, 19.04], [-3.68, 5.5, 30.65], [-3.2, 2.57, 30.83], [-1.34, 4.94, 30.13], [-8.36, 6.62, 28.77], [-3.1, 6.24, 27.93], [-2.68, 3.23, 27.8], [-1.72, 4.46, 25.83], [-4.77, 4.11, 25.39], [-2.94, 6.45, 24.95], [-10.17, 7.9, 23.26], [-1.5, 4.79, 22.7], [-4.54, 4.41, 22.39], [-3.96, 5.6, 20.43], [-6.93, 5.35, 20.31], [-1.87, 5.05, 19.59]], "largest_force_eV_per_A": 0.062}, "run_times": ["structure search with the learned potential PET-MAD and D3 (129 atoms): 255 s on 16 vCPUs (AMD EPYC).", "r²SCAN+rVV10 relaxation of a slab in our DFT code, 2 runs (84 to 129 atoms): 158 to 1,603 s each on 16 vCPUs (Intel Xeon).", "r²SCAN+rVV10 single point of a slab in our DFT code (129 atoms): 501 s on 60 vCPUs (Intel Xeon).", "r²SCAN+rVV10 single point of a slab in our DFT code (84 atoms): 101 s on 16 vCPUs (Intel Xeon).", "r²SCAN+rVV10 relaxation of a slab in our DFT code (45 atoms): 210 s on 16 vCPUs (Intel Xeon).", "r²SCAN+rVV10 single point of a slab in our DFT code (45 atoms): 233 s on 16 vCPUs (Intel Xeon).", "a step, with no result as it stopped with an error, 2 runs: 585 to 831 s each on 16 vCPUs (Intel Xeon)."]}